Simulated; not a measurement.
{"material": "bilayer SrCl₂(H₂O)₂", "family": "bilayers of layered halides, oxides and other crystals", "design": {"layer": "SrCl2(H2O)2"}, "joint": "bilayer SrCl₂(H₂O)₂", "method": "Two layers in vacuum, at 0 K, with their atoms and lattice relaxed in r²SCAN+rVV10 (PAW, 500 eV, and 700 eV for the lattice). They are also pressed up to 1.2 Å closer and relaxed again, and the lower minimum is kept. Stiffnesses are those between the layers' centres of mass, with each plane of atoms free to move as a whole, and that for shear is the mean of two directions. The parted layers keep the joint's lattice. Where a crystal has two unlike gaps that alternate, only one is calculated. Band gaps are found on a k-mesh, where any spin–orbit shift is r²SCAN's, and any shift to HSE06 is interpolated from a mesh that may be coarser. Energies and forces have no spin–orbit coupling or dipole correction. No other stacking, magnetic order or charge-density wave is sought.", "check_against_measurements": {"summary": "The gap was compared with those of 43 bulk crystals (Crystallography Open Database), 36 of them with halogens outermost. On the 40 that gave a value it was 0.02 Å too wide on average, and 0.11 Å off in a change between two of them, against 1.0 Å for predicting none. Only three had gaps under 2 Å, which came out about 0.16 Å too narrow, and without them the error is 0.09 Å against 0.46. All but one had at most 8 atoms in a layer's cell, as only half of the list does. The comparison leaves out hydroxides, which are unchecked, and five layers with pnictogens outermost that had been compared earlier, one of which was 1.1 Å wider than its bulk crystal. The stiffnesses were compared with 13 crystals' each, nearly all from a bulk crystal's elastic constants or vibrations, which needn't be a bilayer's. A change in the shear stiffness was off by a factor of 2.3, against 2.7 for predicting none, and one in the normal stiffness by a factor of 2.6, which is no better than predicting none. Without that same pnictogen the factors are 1.5 and 1.9. The work of separation is unchecked.", "properties": {"gap between the layers": {"bar": "met", "least_change_taken_as_resolved": "0.35 Å"}}, "failed": {"normal stiffness": "an error in a change of 0.96 in the logarithm, against a bar of 0.25 and 0.88 for predicting no change"}}, "start": "The layers began as they lie in a measured crystal, of space group 15 (the Crystallography Open Database's entry 2001699; Möller and Lutz, Acta Crystallographica C, 1993). Their gap began at 1.39 Å. Once relaxed, they were pressed 1.1 Å closer and relaxed again, which led to the same energy, within 0.002 J/m².", "spins": "The calculation has no spin polarisation.", "k_mesh": [9, 8], "values": {"normal_stiffness_GPa_per_nm": 94.8, "breathing_mode_per_cm": 58.6, "breathing_mode_share_of_rigid_motion": 0.87, "shear_stiffness_GPa_per_nm": 32.1, "shear_modes_per_cm": [28.5, 35.2], "gap_between_outermost_nuclei_angstrom": 1.409, "nearest_atoms": "Cl–H", "nearest_distance_angstrom": 2.31, "work_of_separation_J_per_m2": 0.574, "rigid_pull_angstrom_and_J_per_m2": [[-0.358, 0.1504], [-0.178, 0.0307], [0.002, 0.0], [0.182, 0.0219], [0.362, 0.0718], [0.542, 0.1338], [0.722, 0.1981], [0.902, 0.2593], [1.082, 0.3148]], "one_layer_as_it_lies_in_the_joint": {"method": "HSE06 plus r²SCAN's spin–orbit shift", "band_gap_eV": 5.77}, "bilayer": {"method": "HSE06 plus r²SCAN's spin–orbit shift", "band_gap_eV": 6.13}}, "structure_before_relaxing": {"lattice_angstrom": [[6.407, 0.0, 0.0], [0.0, 6.699, 0.0], [0.0, 0.0, 25.92]], "symbols": ["Sr", "Sr", "O", "O", "Cl", "Cl", "O", "O", "Cl", "Cl", "H", "H", "H", "H", "H", "H", "H", "H", "Sr", "Sr", "O", "O", "Cl", "Cl", "O", "O", "Cl", "Cl", "H", "H", "H", "H", "H", "H", "H", "H"], "positions_angstrom": [[4.767, 6.591, 10.144], [1.64, 3.242, 10.144], [2.688, 1.058, 11.367], [3.719, 4.407, 11.367], [5.813, 2.116, 11.789], [0.594, 1.018, 8.499], [3.719, 2.076, 8.921], [2.688, 5.426, 8.921], [5.813, 4.367, 8.499], [0.594, 5.466, 11.789], [2.929, 1.285, 12.267], [1.97, 0.409, 11.516], [4.437, 3.759, 11.516], [3.478, 4.635, 12.267], [4.437, 2.725, 8.772], [3.478, 1.849, 8.021], [1.97, 6.075, 8.772], [2.929, 5.199, 8.021], [1.564, 5.024, 15.776], [4.843, 1.675, 15.776], [5.892, 6.19, 16.999], [0.515, 2.84, 16.999], [2.61, 0.549, 17.421], [3.797, 6.15, 14.131], [0.515, 0.509, 14.553], [5.892, 3.859, 14.553], [2.61, 2.8, 14.131], [3.797, 3.899, 17.421], [6.133, 6.417, 17.899], [5.173, 5.541, 17.148], [1.234, 2.191, 17.148], [0.274, 3.067, 17.899], [1.234, 1.158, 14.404], [0.274, 0.282, 13.653], [5.173, 4.508, 14.404], [6.133, 3.632, 13.653]], "layer": [0, 0, 0, 0, 0, 0, 0, 0, 0, 0, 0, 0, 0, 0, 0, 0, 0, 0, 1, 1, 1, 1, 1, 1, 1, 1, 1, 1, 1, 1, 1, 1, 1, 1, 1, 1]}, "structure": {"lattice_angstrom": [[6.206, 0.0, 0.0], [0.0, 6.633, 0.0], [0.0, 0.0, 25.92]], "symbols": ["Sr", "Sr", "O", "O", "Cl", "Cl", "O", "O", "Cl", "Cl", "H", "H", "H", "H", "H", "H", "H", "H", "Sr", "Sr", "O", "O", "Cl", "Cl", "O", "O", "Cl", "Cl", "H", "H", "H", "H", "H", "H", "H", "H"], "positions_angstrom": [[4.631, 6.552, 10.142], [1.575, 3.236, 10.142], [2.603, 1.077, 11.357], [3.603, 4.394, 11.357], [5.615, 2.138, 11.826], [0.636, 1.008, 8.475], [3.6, 2.072, 8.804], [2.606, 5.389, 8.804], [5.57, 4.324, 8.475], [0.591, 5.455, 11.826], [2.853, 1.366, 12.255], [1.882, 0.421, 11.506], [4.324, 3.738, 11.506], [3.353, 4.683, 12.255], [4.334, 2.7, 8.577], [3.184, 1.808, 7.974], [1.872, 6.017, 8.577], [3.022, 5.124, 7.974], [1.528, 4.949, 15.776], [4.678, 1.632, 15.776], [5.709, 6.112, 17.114], [0.497, 2.796, 17.114], [2.467, 0.544, 17.443], [3.694, 6.046, 14.092], [0.5, 0.475, 14.561], [5.706, 3.791, 14.561], [2.512, 2.73, 14.092], [3.739, 3.861, 17.443], [6.125, 6.377, 17.944], [4.975, 5.485, 17.341], [1.231, 2.168, 17.341], [0.081, 3.061, 17.944], [1.221, 1.13, 14.412], [0.25, 0.186, 13.663], [4.985, 4.447, 14.412], [5.956, 3.502, 13.663]], "layer": [0, 0, 0, 0, 0, 0, 0, 0, 0, 0, 0, 0, 0, 0, 0, 0, 0, 0, 1, 1, 1, 1, 1, 1, 1, 1, 1, 1, 1, 1, 1, 1, 1, 1, 1, 1]}, "run_times": ["r²SCAN+rVV10 relaxation of the lattice in the DFT code, 2 runs (36 atoms): 568 to 670 s each on 16 vCPUs (AMD EPYC).", "r²SCAN+rVV10 relaxation, 3 runs (18 to 36 atoms): 33 to 365 s each on 16 vCPUs (AMD EPYC).", "r²SCAN+rVV10 single points, 27 runs (36 atoms): 36 to 463 s each on 16 vCPUs (AMD EPYC, Intel Xeon).", "r²SCAN+rVV10 band edges, 4 runs (18 to 36 atoms): 7 to 43 s each on 16 vCPUs (AMD EPYC, Intel Xeon).", "r²SCAN spin–orbit band edges, 2 runs (18 to 36 atoms): 84 to 95 s each on 60 vCPUs (AMD EPYC, Intel Xeon).", "HSE06 band edges, 2 runs (18 to 36 atoms): 72 to 108 s each on 16 vCPUs (AMD EPYC, Intel Xeon)."]}